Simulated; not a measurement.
{"formula": "C18H48GeSi4", "space_group": "R3", "property": "effective masses", "method": {"name": "r²SCAN+rVV10 without spin–orbit coupling or phonons, as the bare bands' conductivity masses, averaged over each edge's carriers at 300 K", "program": "The DFT code and BoltzTraP2 26.3.1"}, "notes": ["A carrier's mass is the harmonic mean over directions.", "The distance to the next band is the least at one k-point, among the states within 0.1 eV of the edge.", "A density-of-states mass gives the effective density of states at 300 K, and can lie under the conductivity mass where a band isn't parabolic.", "Coordinates of k are in the reciprocal axes of the conventional cell.", "The remaining notes are on the crystal's structure and ground state.", "In a crystal of molecules, the gap in r²SCAN+rVV10 was typically 35 to 45% narrower than by G₀W₀ in our tests."], "caution": "Some of these results are doubtful; see the notes after them.", "values": {"electron_mass_mₑ": 0.94, "electron_masses_by_direction_mₑ": {"in the ab plane": 0.83, "along c": 1.3}, "electron_density_of_states_mass_mₑ": 0.94, "effective_density_of_conduction_states_at_300_K_per_cm3": 2.3e+19, "conduction_bottom_at": "Γ", "distance_to_the_next_conduction_band_eV": 0.68, "hole_mass_mₑ": 15, "hole_masses_by_direction_mₑ": {"in the ab plane": 18, "along c": 12}, "hole_density_of_states_mass_mₑ": 9.6, "effective_density_of_valence_states_at_300_K_per_cm3": 7.5e+20, "valence_top_at": "near k = (1, 0, 0.11)", "distance_to_the_next_valence_band_eV": 0.0}, "structure": {"cell": {"a": 14.235, "c": 10.662}, "sites": [["Ge", "3a", 0, 0, -0.0032], ["Si", "3a", 0, 0, 0.2219], ["Si", "9b", 0.1756, 0.1143, 0.908], ["C", "9b", 0.0038, 0.7493, 0.9772], ["C", "9b", 0.0775, 0.2247, 0.247], ["C", "9b", 0.121, 0.4028, 0.5939], ["C", "9b", 0.1372, 0.0224, 0.2763], ["C", "9b", 0.165, 0.0548, 0.4142], ["C", "9b", 0.1629, 0.1326, 0.7354], ["H", "9b", 0.0067, 0.1123, 0.4774], ["H", "9b", 0.0284, 0.2563, 0.8832], ["H", "9b", 0.0565, 0.8718, 0.718], ["H", "9b", 0.0324, 0.6932, 0.5933], ["H", "9b", 0.042, 0.4393, 0.94], ["H", "9b", 0.0358, 0.5746, 0.6342], ["H", "9b", 0.0871, 0.8514, 0.2989], ["H", "9b", 0.0983, 0.2332, 0.1476], ["H", "9b", 0.0788, 0.6819, 0.7431], ["H", "9b", 0.0939, 0.324, 0.5493], ["H", "9b", 0.0969, 0.3883, 0.6925], ["H", "9b", 0.1129, 0.0558, 0.6872], ["H", "9b", 0.1691, 0.1316, 0.4366], ["H", "9b", 0.1531, 0.4226, 0.1038], ["H", "9b", 0.1619, 0.7387, 0.3591], ["H", "9b", 0.1975, 0.0899, 0.2189]], "relaxed_in": "r²SCAN+rVV10", "starting_structure": "a measured one from the Crystallography Open Database"}, "ground_state": {"method": "r²SCAN+rVV10", "program": "dft", "energy_above_hull_meV_per_atom": 61, "magnetic_order": "none"}, "notes_on_the_results": {"notes": ["The remaining notes are on the crystal's structure and ground state.", "Its volume ends 8% smaller than in the measured structure from which it began. The calculation leaves out thermal and zero-point expansion."], "on_the_method": {"known_error": "We have no test on crystals of molecules or on bands as narrow as its holes', whose masses depend strongly on the functional, and whose real carriers often hop as small polarons."}}, "run_times": {"this_property": ["r²SCAN+rVV10 single point with band energies, 6 runs (71 atoms, 3×3×3 k-mesh): from 10 s (bands at 1 k-point) to 2.4 min (bands at 320 k-points) on 16 vCPUs, summing to 7.2 min.", "BoltzTraP2, band interpolation and Boltzmann transport (71 atoms, 4 bands, 231 irreducible k-points): 3 s on 4 vCPUs (AMD EPYC).", "Together these used 1.9 vCPU-hours."]}}